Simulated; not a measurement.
{"formula": "La12AgAl3", "space_group": "P4/mmm", "property": "optical response and colour of a metal", "method": {"name": "r²SCAN", "program": "dft", "known_error": "In our tests on 21 metals, its reflectance near 633 nm missed the measured one by 4 percentage points in the median, but by 19 to 28 in copper, TiN and AuAl₂, and in an earlier test by 38 in VN."}, "notes": ["The spectrum is that of independent particles, without local fields or spin–orbit coupling. The free electrons' damping isn't calculated, but taken as 0.1 eV. The transitions between bands are smeared by 0.1 eV, and their lifetimes, which would smooth peaks and dips, are left out.", "A reflectance is a flat surface's at normal incidence, and the colour is that of its mirror reflection in daylight. They and ε are means over polarisations. The film is free-standing and has that mean ε, and the sunlight is AM1.5G. The sphere is far smaller than the wavelength, and a value for a range is a mean over photon energy.", "r²SCAN misplaces the f levels of La, so the transitions from or to them are unreliable.", "The lowest plasmon is taken as the first energy at which ε₁ rises through zero with an ε₂ under 2, or under 5 if that zero is sharp. The strongest peak of energy loss can lie far higher. Over 8 eV ε₁ often grazes zero, so the plasmon can be many eV wide, and another zero could have counted. Its energy hasn't been tested against measurement."], "values": {"unscreened_plasma_energy_of_free_electrons_eV": 3.29, "least_unscreened_plasma_energy_over_polarisations_eV": 2.88, "polarisation_of_plasmon_and_onset": "across c", "lowest_plasmon_eV": 10.08, "interband_onset_eV": null, "reflectance_percent": {"450 nm": 68, "550 nm": 72, "633 nm": 70, "650 nm": 70}, "permittivity_at_633_nm": {"ε1": -15, "ε2": 28}, "interband_ε2": {"0.5 eV": 73, "0.75 eV": 52, "1 eV": 49, "1.25 eV": 41, "1.5 eV": 34, "2 eV": 27, "3 eV": 8.3, "5 eV": 6.9}, "plasmonic_quality_−ε1/ε2_at_633_nm": 0.54, "colour_CIELAB": {"L*": 88, "a*": -2, "b*": 3, "C*": 4}, "sunlight_absorbed_by_an_opaque_piece_percent": 31, "daylight_through_a_10_nm_film_percent": 19, "width_of_hyperbolic_range_eV": 0.0, "absorption_of_a_small_sphere_in_water_um2_per_um3": {"400 to 700 nm": 15, "700 to 1350 nm": 3.7}, "mean_interband_ε2_from_800_to_2500_nm": 48}, "structure": {"cell": {"a": 4.986, "c": 19.955}, "sites": [["La", "1a", 0, 0, 0], ["La", "1b", 0, 0, 0.5], ["La", "2g", 0, 0, 0.2492], ["La", "4i", 0, 0.5, 0.1272], ["La", "4i", 0, 0.5, 0.3751], ["Ag", "1c", 0.5, 0.5, 0], ["Al", "1d", 0.5, 0.5, 0.5], ["Al", "2h", 0.5, 0.5, 0.2483]], "relaxed_in": "r²SCAN", "starting_structure": "a calculated one from the Alexandria database"}, "ground_state": {"method": "r²SCAN", "program": "dft", "energy_above_hull_meV_per_atom": 59, "magnetic_order": "none"}, "notes_on_the_results": {"notes": ["The free electrons' plasma energy is 3.29 eV (3.5 across c and 2.9 along c). The plasmon is given for light polarised across c, where the crystal conducts best. With the transitions between bands, the lowest plasmon lies at 10.08 eV, where that polarisation's ε₁ rises through zero and ε₂, with the free electrons' part, is 0.38.", "For light polarised across c, the ε₂ of the transitions between bands is already over 1 at 0.3 eV, the lowest energy that is looked at, so no onset is given. A clear window, in which it stays under 1 just above the plasmon, is looked for only where the plasmon lies under 5 eV.", "The absorption of a small sphere of it in water has no strong, clear peak between 0.5 and 5 eV, but rises to 77 μm² per μm³ by 5 eV. The sphere's plasmon needs ε₁ near −3.5 and a small ε₂."]}, "run_times": {"this_property": ["r²SCAN single point with independent-particle optics (16 atoms, 144 k-points, 361 bands, k·p interpolation between the k-points): 7.4 min on 4 vCPUs (AMD EPYC)."]}}